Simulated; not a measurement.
{"formula": "GaVO3", "space_group": "Cmcm", "property": "electronic permittivity and Born charges", "method": {"name": "HSE06 perturbation theory, with the ions held, on the structure from r²SCAN+U (U = 1 eV on V), in its magnetic order and averaged over that order's domains", "program": "dft", "known_error": "In our tests of HSE06 on 15 magnetic insulators, beside four in which it gave no value or didn't finish, the electronic permittivity was typically 6% from the measured one, and no crystal's mean error was much over 10%, except in two compounds of Eu, whose values were 20 and 51% too high."}, "notes": ["The indices and the reflectance, at normal incidence, hold well below the gap and above the vibrations, and the polarisability is by Clausius and Mossotti's relation. A single permittivity is a mean over directions, and the single index and the reflectance follow from the mean electronic permittivity. The principal indices are listed lowest first, and the birefringence is their spread.", "Tensors have x along a and y in the plane of a and b, and a Born tensor is that of the atom at its site's listed position, with a row for each direction of the field. An element's sites are numbered in the structure's order.", "The structure's stability wasn't tested in HSE06.", "The remaining notes are on the crystal's structure and ground state.", "In our tests on oxides, the gap in r²SCAN with a U missed measured ones by 0.5 eV on average, and was about as often too wide as too narrow.", "r²SCAN+U can choose the wrong magnetic order, or give one to a crystal that really has none."], "caution": "The crystal's structure or ground state is in some doubt; see the notes after the results.", "values": {"electronic_permittivity": 4.48, "refractive_index": 2.12, "principal_refractive_indices": [2.087, 2.101, 2.159], "birefringence": 0.073, "reflectance_below_the_gap": 0.128, "electronic_polarisability_Å3_per_formula_unit": 6.47, "electronic_permittivity_tensor": [[4.41, 0, 0], [0, 4.66, 0], [0, 0, 4.35]], "born_charges_e": [{"site": "Ga", "mean": 3.03, "tensor": [[2.91, 0, 0], [0, 3.26, 0], [0, 0, 2.93]]}, {"site": "V", "mean": 3.33, "tensor": [[3.19, 0, 0], [0, 3.38, 0], [0, 0, 3.43]]}, {"site": "O1", "mean": -2.12, "tensor": [[-2.21, 0, 0], [0, -2.78, 0], [0, 0, -1.38]]}, {"site": "O2", "mean": -2.12, "tensor": [[-1.95, 0, 0], [0, -1.93, 0], [0, 0.13, -2.49]]}]}, "structure": {"cell": {"a": 3.088, "b": 12.163, "c": 5.375}, "sites": [["Ga", "4c", 0, 0.0618, 0.25], ["V", "4c", 0, 0.3102, 0.25], ["O", "4c", 0, 0.4791, 0.25], ["O", "8f", 0, 0.169, 0.0056]], "relaxed_in": "r²SCAN+U (U = 1 eV on V)", "starting_structure": "a calculated one from the Alexandria database"}, "ground_state": {"method": "r²SCAN+U", "program": "dft", "energy_above_hull_meV_per_atom": 74, "magnetic_order": "antiferromagnetic"}, "notes_on_the_results": {"notes": ["The remaining notes are on the crystal's structure and ground state.", "The crystal lies 74 meV per atom above another structure of this formula, one from our own calculations in space group C2/c."]}, "run_times": {"this_property": ["HSE06 single point (20 atoms, 3×3×3 k-mesh, spin-polarised): 6.5 min on 16 vCPUs (Intel Xeon).", "HSE06 DFPT permittivity and Born charges with their ground state (20 atoms, 3×3×3 k-mesh, further k-points of its own for the field's response, spin-polarised): 3.7 min on 32 vCPUs (AMD EPYC).", "Together these used 3.7 vCPU-hours."]}}